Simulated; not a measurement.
{"formula": "ScTiAg4", "space_group": "P4/mmm", "property": "plasma frequency and Fermi velocity", "method": {"name": "r²SCAN", "program": "The DFT code and BoltzTraP2 26.3.1", "known_error": "In our tests on 28 metals, its plasma frequencies missed the measured ones by 13% in the median and were mostly too high, most of all in the magnets Fe and FeSn, at 1.7 and 2.6 times the measured."}, "notes": ["BoltzTraP2 interpolated the bands from 264 irreducible k-points. The sums over the Fermi surface are at 300 K, without spin–orbit coupling. The plasma frequency is Drude's, unscreened. All electrons are taken to have one mean free path λ, which isn't calculated. Correlations that make electrons heavier are left out.", "These are the figures of the magnetic order that is given, and can change much with that order.", "The remaining notes are on the crystal's structure and ground state.", "r²SCAN can give a metal moments that are too large, or that the real one lacks, and can choose the wrong order."], "values": {"plasma_frequency_eV": 3.15, "rms_fermi_velocity_1e5_m_per_s": 4.39, "resistivity_times_mean_free_path_1e-16_ohm_m2": 23.1, "lowest_plasma_frequency_eV": 2.05, "highest_plasma_frequency_eV": 3.57, "resistivity_times_mean_free_path_along_best_axis_1e-16_ohm_m2": 17.8, "resistivity_times_mean_free_path_along_worst_axis_1e-16_ohm_m2": 56.2}, "structure": {"cell": {"a": 3.464, "c": 8.865}, "sites": [["Sc", "1a", 0, 0, 0], ["Ti", "1d", 0.5, 0.5, 0.5], ["Ag", "2g", 0, 0, 0.3374], ["Ag", "2h", 0.5, 0.5, 0.1721]], "relaxed_in": "r²SCAN", "starting_structure": "a calculated one from the Open Quantum Materials Database"}, "ground_state": {"method": "r²SCAN", "program": "dft", "energy_above_hull_meV_per_atom": 51, "magnetic_order": "antiferromagnetic"}, "notes_on_the_results": {"notes": ["The plasma frequency is 3.57 eV in the ab plane and 2.05 along c, with a root mean square of 3.15. On their own k-mesh, these sums have 0.35 states per eV and atom at the Fermi level.", "The resistivity times λ is 17.8 × 10⁻¹⁶ Ω m² in the ab plane and 56.2 along c, with a harmonic mean of 23.1."]}, "run_times": {"this_property": ["r²SCAN single point with band energies, 5 runs (12 atoms, 392 k-points, spin-polarised): from 23 s (bands at 120 k-points) to 57 s (bands at 320 k-points) on 16 vCPUs (AMD EPYC), summing to 3.3 min.", "BoltzTraP2, band interpolation and Boltzmann transport, 3 runs (12 atoms, 12 bands): from 5 s (56 irreducible k-points) to 5 s (264 irreducible k-points) on 4 vCPUs (AMD EPYC), summing to 15 s.", "Together these used 54 vCPU-minutes."]}}